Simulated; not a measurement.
{"formula": "Li2CuCoF6", "space_group": "P2_1/c", "property": "a calculation that gave no result", "of": {"calculation": "magnetocrystalline anisotropy", "settings": {"functional": "r2SCAN", "self-consistent": false}}, "method": {"name": "magnetocrystalline anisotropy, for the crystal as relaxed in r²SCAN+U (U = 2.3 eV on Co)", "program": "dft"}, "notes": ["The remaining notes are on the crystal's structure and ground state.", "r²SCAN+U can choose the wrong magnetic order, or give one to a crystal that really has none."], "caution": "The crystal's structure or ground state is in some doubt; see the notes after the results.", "structure": {"cell": {"a": 5.033, "b": 5.16, "c": 9.241, "beta": 121.42}, "sites": [["Li", "4e", 0.2512, 0.0298, 0.7393], ["Cu", "2a", 0, 0, 0], ["Co", "2d", 0.5, 0, 0.5], ["F", "4e", 0.0946, 0.1806, 0.4378], ["F", "4e", 0.2325, 0.6685, 0.412], ["F", "4e", 0.4162, 0.1164, 0.2714]], "relaxed_in": "r²SCAN+U (U = 2.3 eV on Co)", "starting_structure": "a calculated one from the Alexandria database"}, "ground_state": {"method": "r²SCAN+U", "program": "dft", "energy_above_hull_meV_per_atom": 33, "magnetic_order": "antiferromagnetic", "kind_of_order_is_decided_in_this_method": false}, "notes_on_the_results": {"notes": ["The anisotropy is not settled, since the spins' response to spin–orbit coupling comes out unstable. An unstable response may be the method's fault, or the calculated collinear order may be no minimum.", "The remaining notes are on the crystal's structure and ground state.", "The magnetic order is undecided, since the lowest states are too close to rank with confidence.", "The crystal has moments on Cu, which has no U, and in our tests on such compounds the gap in r²SCAN+U was typically a third of HSE06's."]}, "run_times": {"this_calculation": ["r²SCAN single point with force-theorem magnetic anisotropy, stopped by an error, 3 runs (20 atoms, 60 k-points, spin-polarised): 45 to 86 s each on 16 vCPUs (Intel Xeon), summing to 3.6 min."]}}